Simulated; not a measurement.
{"series": "Core levels after adsorption of HfBr4 on metals with adsorbed O", "what_changes": "the metal, with its usual cover of O", "about": "These values are gathered from the members' own records, and the series may have further members that aren't given here. A pair of members is compared in the methods that have both. The methods disagree on it if two put it in opposite orders, each by more than any stated margin, and it's otherwise too close to tell if one is within that margin. Signs are counted likewise. A percentage is null where the mean size is within the margin. Agreement between methods doesn't show that they're right.", "quantities": [{"quantity": "Hf 4f7/2 binding energy from the Fermi level, in eV", "methods_and_checks": ["Plane-wave PAW DFT in VASP 6.6.1, as the difference of total energies with and without a core hole, corrected on a surface for the hole's periodic images. Each functional takes the same structure, which r²SCAN+rVV10 in our DFT code relaxed, mostly from a learned potential's proposal. Each element's binding energies are tied to one measured line, so the functionals' agreement on their size shows little, and it's their changes between members that test them. The runs have a frozen core, and on our test molecules r²SCAN's 2p shifts of Al, Si, P and S were on average 6 to 7% larger than all-electron PySCF's, by up to 0.6 eV, and some metals' were off by as large a share or more. A small shift whose initial- and final-state parts nearly cancel can be off by a larger one. A member with unlike atoms of an element gives the sort that its note names. Unless the quantity names an element, that atom can be of another element from one member to the next, as the one that binds comes first. Outside metals each face has its own zero, its vacuum level, so a change of binding energy between faces includes that of their potentials, and spectra wouldn't show it as it stands. Members can differ in their site and coverage, and their own records have the known errors."], "members": [{"member": "Mo(110), with half a layer of O in threefold hollows (2×1)", "note": "4f7/2 of Hf in HfBr4, bonded to 4 Br, and to 2 O of the surface; its own record has a doubt; its sort is unchecked against measurements", "r²SCAN": 16.34, "RPBE": 16.14, "PBEsol": 16.05}, {"member": "Ru(0001), with a quarter layer of O in hcp hollows (2×2)", "note": "4f7/2 of Hf in HfBr4, bonded to 4 Br, and to O and 2 Ru of the surface; its own record has a doubt; its sort is unchecked against measurements", "r²SCAN": 15.81, "RPBE": 15.61, "PBEsol": 15.52}], "agreement": {"margin": 0.1, "all methods": {"on_each_member's_sign": {"agree": 2, "disagree": 0}, "on_each_pair's_order": {"agree": 1, "disagree": 0}}, "RPBE against r²SCAN": {"on_each_member's_sign": {"agree": 2, "disagree": 0}, "on_each_pair's_order": {"agree": 1, "disagree": 0}, "mean_difference": -0.2, "mean_absolute_difference_as_percent_of_the_mean_size": 1.2, "mean_absolute_difference_in_changes_between_members_as_percent_of_their_mean_size": 0.0}, "PBEsol against r²SCAN": {"on_each_member's_sign": {"agree": 2, "disagree": 0}, "on_each_pair's_order": {"agree": 1, "disagree": 0}, "mean_difference": -0.29, "mean_absolute_difference_as_percent_of_the_mean_size": 1.8, "mean_absolute_difference_in_changes_between_members_as_percent_of_their_mean_size": 0.0}}}, {"quantity": "shift from free HfBr4's Hf bonded to 4 Br, in eV", "methods_and_checks": ["Plane-wave PAW DFT in VASP 6.6.1, as the difference of total energies with and without a core hole, corrected on a surface for the hole's periodic images. Each functional takes the same structure, which r²SCAN+rVV10 in our DFT code relaxed, mostly from a learned potential's proposal. Each element's binding energies are tied to one measured line, so the functionals' agreement on their size shows little, and it's their changes between members that test them. The runs have a frozen core, and on our test molecules r²SCAN's 2p shifts of Al, Si, P and S were on average 6 to 7% larger than all-electron PySCF's, by up to 0.6 eV, and some metals' were off by as large a share or more. A small shift whose initial- and final-state parts nearly cancel can be off by a larger one. A member with unlike atoms of an element gives the sort that its note names. Unless the quantity names an element, that atom can be of another element from one member to the next, as the one that binds comes first. Outside metals each face has its own zero, its vacuum level, so a change of binding energy between faces includes that of their potentials, and spectra wouldn't show it as it stands. Members can differ in their site and coverage, and their own records have the known errors."], "members": [{"member": "Mo(110), with half a layer of O in threefold hollows (2×1)", "note": "4f7/2 of Hf in HfBr4, bonded to 4 Br, and to 2 O of the surface; counted from free HfBr4's Hf bonded to 4 Br; its own record has a doubt; its sort is unchecked against measurements", "r²SCAN": -2.45, "RPBE": -2.43, "PBEsol": -2.29}, {"member": "Ru(0001), with a quarter layer of O in hcp hollows (2×2)", "note": "4f7/2 of Hf in HfBr4, bonded to 4 Br, and to O and 2 Ru of the surface; counted from free HfBr4's Hf bonded to 4 Br; its own record has a doubt; its sort is unchecked against measurements", "r²SCAN": -2.86, "RPBE": -2.84, "PBEsol": -2.67}], "agreement": {"margin": 0.1, "all methods": {"on_each_member's_sign": {"agree": 2, "disagree": 0}, "on_each_pair's_order": {"agree": 1, "disagree": 0}}, "RPBE against r²SCAN": {"on_each_member's_sign": {"agree": 2, "disagree": 0}, "on_each_pair's_order": {"agree": 1, "disagree": 0}, "mean_difference": 0.02, "mean_absolute_difference_as_percent_of_the_mean_size": 0.8, "mean_absolute_difference_in_changes_between_members_as_percent_of_their_mean_size": 0.0}, "PBEsol against r²SCAN": {"on_each_member's_sign": {"agree": 2, "disagree": 0}, "on_each_pair's_order": {"agree": 1, "disagree": 0}, "mean_difference": 0.175, "mean_absolute_difference_as_percent_of_the_mean_size": 6.6, "mean_absolute_difference_in_changes_between_members_as_percent_of_their_mean_size": 7.3}}}, {"quantity": "Br 3d5/2 binding energy from the Fermi level, in eV", "methods_and_checks": ["Plane-wave PAW DFT in VASP 6.6.1, as the difference of total energies with and without a core hole, corrected on a surface for the hole's periodic images. Each functional takes the same structure, which r²SCAN+rVV10 in our DFT code relaxed, mostly from a learned potential's proposal. Each element's binding energies are tied to one measured line, so the functionals' agreement on their size shows little, and it's their changes between members that test them. The runs have a frozen core, and on our test molecules r²SCAN's 2p shifts of Al, Si, P and S were on average 6 to 7% larger than all-electron PySCF's, by up to 0.6 eV, and some metals' were off by as large a share or more. A small shift whose initial- and final-state parts nearly cancel can be off by a larger one. A member with unlike atoms of an element gives the sort that its note names. Unless the quantity names an element, that atom can be of another element from one member to the next, as the one that binds comes first. Outside metals each face has its own zero, its vacuum level, so a change of binding energy between faces includes that of their potentials, and spectra wouldn't show it as it stands. Members can differ in their site and coverage, and their own records have the known errors."], "members": [{"member": "Mo(110), with half a layer of O in threefold hollows (2×1)", "note": "3d5/2 of Br in HfBr4, bonded to Hf, and to 2 Mo of the surface; its own record has a doubt; its sort is unchecked against measurements", "r²SCAN": 68.95, "RPBE": 69.03, "PBEsol": 69.03}, {"member": "Ru(0001), with a quarter layer of O in hcp hollows (2×2)", "note": "3d5/2 of Br in HfBr4, bonded to Hf, and to 3 Ru of the surface; its own record has a doubt; its sort is unchecked against measurements", "r²SCAN": 69.36, "RPBE": 69.43, "PBEsol": 69.44}], "agreement": {"margin": 0.1, "all methods": {"on_each_member's_sign": {"agree": 2, "disagree": 0}, "on_each_pair's_order": {"agree": 1, "disagree": 0}}, "RPBE against r²SCAN": {"on_each_member's_sign": {"agree": 2, "disagree": 0}, "on_each_pair's_order": {"agree": 1, "disagree": 0}, "mean_difference": 0.075, "mean_absolute_difference_as_percent_of_the_mean_size": 0.1, "mean_absolute_difference_in_changes_between_members_as_percent_of_their_mean_size": 2.4}, "PBEsol against r²SCAN": {"on_each_member's_sign": {"agree": 2, "disagree": 0}, "on_each_pair's_order": {"agree": 1, "disagree": 0}, "mean_difference": 0.08, "mean_absolute_difference_as_percent_of_the_mean_size": 0.1, "mean_absolute_difference_in_changes_between_members_as_percent_of_their_mean_size": 0.0}}}, {"quantity": "shift from free HfBr4's Br bonded to Hf, in eV", "methods_and_checks": ["Plane-wave PAW DFT in VASP 6.6.1, as the difference of total energies with and without a core hole, corrected on a surface for the hole's periodic images. Each functional takes the same structure, which r²SCAN+rVV10 in our DFT code relaxed, mostly from a learned potential's proposal. Each element's binding energies are tied to one measured line, so the functionals' agreement on their size shows little, and it's their changes between members that test them. The runs have a frozen core, and on our test molecules r²SCAN's 2p shifts of Al, Si, P and S were on average 6 to 7% larger than all-electron PySCF's, by up to 0.6 eV, and some metals' were off by as large a share or more. A small shift whose initial- and final-state parts nearly cancel can be off by a larger one. A member with unlike atoms of an element gives the sort that its note names. Unless the quantity names an element, that atom can be of another element from one member to the next, as the one that binds comes first. Outside metals each face has its own zero, its vacuum level, so a change of binding energy between faces includes that of their potentials, and spectra wouldn't show it as it stands. Members can differ in their site and coverage, and their own records have the known errors."], "members": [{"member": "Mo(110), with half a layer of O in threefold hollows (2×1)", "note": "3d5/2 of Br in HfBr4, bonded to Hf, and to 2 Mo of the surface; counted from free HfBr4's Br bonded to Hf; its own record has a doubt; its sort is unchecked against measurements", "r²SCAN": -2.13, "RPBE": -2.16, "PBEsol": -2.0}, {"member": "Ru(0001), with a quarter layer of O in hcp hollows (2×2)", "note": "3d5/2 of Br in HfBr4, bonded to Hf, and to 3 Ru of the surface; counted from free HfBr4's Br bonded to Hf; its own record has a doubt; its sort is unchecked against measurements", "r²SCAN": -1.61, "RPBE": -1.64, "PBEsol": -1.44}], "agreement": {"margin": 0.1, "all methods": {"on_each_member's_sign": {"agree": 2, "disagree": 0}, "on_each_pair's_order": {"agree": 1, "disagree": 0}}, "RPBE against r²SCAN": {"on_each_member's_sign": {"agree": 2, "disagree": 0}, "on_each_pair's_order": {"agree": 1, "disagree": 0}, "mean_difference": -0.03, "mean_absolute_difference_as_percent_of_the_mean_size": 1.6, "mean_absolute_difference_in_changes_between_members_as_percent_of_their_mean_size": 0.0}, "PBEsol against r²SCAN": {"on_each_member's_sign": {"agree": 2, "disagree": 0}, "on_each_pair's_order": {"agree": 1, "disagree": 0}, "mean_difference": 0.15, "mean_absolute_difference_as_percent_of_the_mean_size": 8.0, "mean_absolute_difference_in_changes_between_members_as_percent_of_their_mean_size": 7.7}}}, {"quantity": "shift from the substrate's own line, of a surface atom that the species has changed, in eV", "methods_and_checks": ["Plane-wave PAW DFT in VASP 6.6.1, as the difference of total energies with and without a core hole, corrected on a surface for the hole's periodic images. Each functional takes the same structure, which r²SCAN+rVV10 in our DFT code relaxed, mostly from a learned potential's proposal. Each element's binding energies are tied to one measured line, so the functionals' agreement on their size shows little, and it's their changes between members that test them. The runs have a frozen core, and on our test molecules r²SCAN's 2p shifts of Al, Si, P and S were on average 6 to 7% larger than all-electron PySCF's, by up to 0.6 eV, and some metals' were off by as large a share or more. A small shift whose initial- and final-state parts nearly cancel can be off by a larger one. A member with unlike atoms of an element gives the sort that its note names. Unless the quantity names an element, that atom can be of another element from one member to the next, as the one that binds comes first. Outside metals each face has its own zero, its vacuum level, so a change of binding energy between faces includes that of their potentials, and spectra wouldn't show it as it stands. Members can differ in their site and coverage, and their own records have the known errors."], "members": [{"member": "Mo(110), with half a layer of O in threefold hollows (2×1)", "note": "3d5/2 of surface Mo bonded to O and 10 Mo, and to Br of the species; its own record has a doubt; its sort is unchecked against measurements", "r²SCAN": 0.16, "RPBE": 0.12, "PBEsol": 0.13}, {"member": "Ru(0001), with a quarter layer of O in hcp hollows (2×2)", "note": "3d5/2 of surface Ru bonded to 9 Ru, and to Br and Hf of the species; its own record has a doubt; its sort is unchecked against measurements", "r²SCAN": -0.22, "RPBE": -0.21, "PBEsol": -0.19}], "agreement": {"margin": 0.1, "all methods": {"on_each_member's_sign": {"agree": 2, "disagree": 0}, "on_each_pair's_order": {"agree": 1, "disagree": 0}}, "RPBE against r²SCAN": {"on_each_member's_sign": {"agree": 2, "disagree": 0}, "on_each_pair's_order": {"agree": 1, "disagree": 0}, "mean_difference": -0.015, "mean_absolute_difference_as_percent_of_the_mean_size": 13.2, "mean_absolute_difference_in_changes_between_members_as_percent_of_their_mean_size": 13.2}, "PBEsol against r²SCAN": {"on_each_member's_sign": {"agree": 2, "disagree": 0}, "on_each_pair's_order": {"agree": 1, "disagree": 0}, "mean_difference": 0.0, "mean_absolute_difference_as_percent_of_the_mean_size": 15.8, "mean_absolute_difference_in_changes_between_members_as_percent_of_their_mean_size": 15.8}}}]}